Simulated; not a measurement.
{"formula": "C4H6K2MoO11", "space_group": "P2_1", "property": "effective masses", "method": {"name": "r²SCAN+U+rVV10 without spin–orbit coupling or phonons, as the bare bands' conductivity masses, averaged over each edge's carriers at 300 K", "program": "The DFT code and BoltzTraP2 26.3.1"}, "notes": ["A carrier's mass is the harmonic mean over directions.", "The distance to the next band is the least at one k-point, among the states within 0.1 eV of the edge.", "A density-of-states mass gives the effective density of states at 300 K, and can lie under the conductivity mass where a band isn't parabolic.", "Values are capped at 50 mₑ. A heavier mass is only rough, and the interpolation's noise can make it far too light.", "Coordinates of k are in the reciprocal axes of the conventional cell.", "The remaining notes are on the crystal's structure and ground state.", "In our tests on oxides, the gap in r²SCAN with a U missed measured ones by 0.5 eV on average, and was about as often too wide as too narrow."], "caution": "Some of these results are doubtful; see the notes after them.", "values": {"electron_mass_mₑ": "over 50", "electron_masses_by_direction_mₑ": {"along c": 25, "along b": "over 50", "normal to the bc plane": "over 50"}, "electron_density_of_states_mass_mₑ": 19, "effective_density_of_conduction_states_at_300_K_per_cm3": 2.1e+21, "conduction_bottom_at": "zone-boundary point k = (0.5, 0, 0)", "distance_to_the_next_conduction_band_eV": 0.0, "hole_mass_mₑ": 44, "hole_masses_by_direction_mₑ": {"along b": 25, "along a": 39, "normal to the ab plane": "over 50"}, "hole_density_of_states_mass_mₑ": 21, "effective_density_of_valence_states_at_300_K_per_cm3": 2.4e+21, "valence_top_at": "zone-boundary point k = (0.5, 0, −0.5)", "distance_to_the_next_valence_band_eV": 0.0}, "structure": {"cell": {"a": 7.12, "b": 10.497, "c": 7.443, "beta": 95.03}, "sites": [["K", "2a", 0.0887, 0, 0.287], ["K", "2a", 0.3612, 0.2781, 0.0071], ["Mo", "2a", 0.0948, 0.9079, 0.7708], ["H", "2a", 0.1021, 0.1896, 0.6681], ["H", "2a", 0.1792, 0.2896, 0.5495], ["H", "2a", 0.2096, 0.7038, 0.3338], ["H", "2a", 0.3098, 0.5969, 0.8299], ["H", "2a", 0.3814, 0.4399, 0.4044], ["H", "2a", 0.5105, 0.5735, 0.3409], ["C", "2a", 0.2087, 0.6004, 0.3117], ["C", "2a", 0.2193, 0.576, 0.1108], ["C", "2a", 0.3891, 0.544, 0.4106], ["C", "2a", 0.424, 0.5826, 0.6051], ["O", "2a", 0.005, 0.247, 0.1524], ["O", "2a", 0.0401, 0.55, 0.3667], ["O", "2a", 0.1099, 0.4909, 0.0404], ["O", "2a", 0.1352, 0.3074, 0.2883], ["O", "2a", 0.1614, 0.2738, 0.6754], ["O", "2a", 0.2271, 0.8678, 0.6002], ["O", "2a", 0.2532, 0.0345, 0.9031], ["O", "2a", 0.2742, 0.9082, 0.9838], ["O", "2a", 0.2776, 0.5682, 0.6988], ["O", "2a", 0.3364, 0.636, 0.0284], ["O", "2a", 0.4234, 0.1217, 0.3288]], "relaxed_in": "r²SCAN+U+rVV10 (U = 2.7 eV on Mo)", "starting_structure": "a measured one from the Crystallography Open Database"}, "ground_state": {"method": "r²SCAN+U+rVV10", "program": "dft", "energy_above_hull_meV_per_atom": 340, "magnetic_order": "none"}, "notes_on_the_results": {"notes": ["Electrons, whose edge lies at the zone-boundary point k = (0.5, 0, 0): 25.3 mₑ along c, 57 along b and 790 normal to the bc plane, with a harmonic mean of 52. Their density-of-states mass, with all bands and valleys, is 19.0 mₑ. At the edge's own wavevector, the next band lies 0.04 eV higher. Among the states within 0.1 eV of the edge, that vertical distance falls to zero.", "The valence band comes within 0.02 eV of its top at the zone-boundary point k = (0.5, 0, 0) too.", "Holes, whose edge lies at the zone-boundary point k = (0.5, 0, −0.5): 24.6 mₑ along b, 39.4 along a and 470 normal to the ab plane, with a harmonic mean of 44.0. Their band comes within 0.02 eV of that edge at the zone-boundary point k = (0.5, 0, 0), where the gap counts as direct. Their density-of-states mass, with all bands and valleys, is 21.1 mₑ. At the edge's own wavevector, the next band lies 0.03 eV lower. Among the states within 0.1 eV of the edge, that vertical distance falls to zero."], "on_the_method": {"known_error": "We have no test on bands as narrow as its electrons' and holes', whose masses depend strongly on the functional and the U, and whose real carriers often hop as small polarons."}}, "run_times": {"this_property": ["r²SCAN+U+rVV10 single point with band energies, 4 runs (48 atoms, 72 k-points): from 64 s (bands at 39 k-points) to 4.2 min (bands at 320 k-points) on 16 vCPUs (Intel Xeon), summing to 11 min.", "BoltzTraP2, band interpolation and Boltzmann transport (48 atoms, 8 bands, 88 irreducible k-points): 3 s on 4 vCPUs (AMD EPYC).", "Together these used 2.8 vCPU-hours."]}}